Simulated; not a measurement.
{"formula": "Y3Ag3Au2", "space_group": "P-62m", "property": "relaxed structure and formation energy", "method": {"name": "r²SCAN", "program": "our DFT code", "known_error": "On alloys and other crystals with few anions or none in our tests, it missed measured formation enthalpies by 0.05 eV per atom and volumes by 1.5% on average. Its competing phases and elements may have used any of our builds. Put on one zero, their energies agreed within 0.13 meV per atom in nine of ten, but about one magnetic run in fifty ended in another state."}, "notes": ["A learned potential took the relaxation's first steps, and DFT finished it. No distortion of lower symmetry was looked for, except any that an order of spins or orbitals brings, so the crystal may be unstable against one.", "The values with spin–orbit coupling rest on a further run, with no atom moved. All the others leave it out. In our tests on six compounds, our DFT code and VASP differed by 0.01 eV per atom on average in the coupling's effect on the formation energy.", "The hull is built from a list of measured and predicted phases of these elements, in the same method. Most of those were relaxed by a learned potential and then loosely by DFT, which in a few left the potential's cell as it was.", "In our tests the cohesive energies of 22 transition metals missed by 0.4 eV per atom on average, and a compound carries its elements' errors in proportion.", "The states at the Fermi level are averaged over about 0.1 eV.", "The formation energy is relative to hcp Y (ferromagnetic in r²SCAN, unlike the real metal; the moments lower that metal by about 40 meV per Y atom), fcc Ag and fcc Au.", "Our list of phases has no other structure of this formula, so none was compared."], "values": {"formation_energy_eV_per_atom": -0.571, "energy_above_hull_meV_per_atom": 38, "cohesive_energy_eV_per_atom": 4.05, "band_gap_eV": 0.0, "states_at_fermi_level_per_eV_per_atom": 0.52, "unenhanced_sommerfeld_coefficient_mJ_per_K2_per_mol_of_atoms": 1.22, "density_g_per_cm3": 9.03, "volume_Å3_per_atom": 22.63, "magnetic_order": "none", "formation_energy_with_spin_orbit_eV_per_atom": -0.593, "band_gap_with_spin_orbit_eV": 0.0, "states_at_fermi_level_with_spin_orbit_per_eV_per_atom": 0.51, "dimensions_of_bonding": 3, "is_polar": false, "nearest_neighbours_Å": {"Ag–Ag": 2.91, "Y–Au": 2.96}, "neighbours": {"Y": "4 Au at 2.96 Å and 6 Ag (4 at 3.19 and 2 at 3.38 Å)", "Ag": "4 Ag (2 at 2.91 and 2 at 3.75 Å), 2 Au at 2.98 Å and 6 Y (4 at 3.19 and 2 at 3.38 Å)", "Au": "6 Y at 2.96 Å and 3 Ag at 2.98 Å"}, "shortest_distances_of_other_pairs_Å": {"Y–Y": 3.75, "Au–Au": 3.75}, "lowest_mixture_of_other_formulas": [{"formula": "YAu", "space_group": "Cmcm", "share_of_atoms": 0.5, "formation_energy_eV_per_atom": -0.957, "structure_is_from": "the Materials Project"}, {"formula": "Y14Ag51", "space_group": "P-6", "share_of_atoms": 0.353, "formation_energy_eV_per_atom": -0.239, "structure_is_from": "the Materials Project"}, {"formula": "YAg2", "space_group": "I4/mmm", "share_of_atoms": 0.147, "formation_energy_eV_per_atom": -0.315, "structure_is_from": "the Materials Project"}], "energy_above_that_mixture_meV_per_atom": 38}, "structure": {"cell": {"a": 7.465, "c": 3.751}, "sites": [["Y", "3f", 0.3981, 0, 0], ["Ag", "3g", 0.7751, 0, 0.5], ["Au", "2d", "1/3", "2/3", 0.5]], "relaxed_in": "r²SCAN", "before_relaxation": {"source": "a calculated one from the Alexandria database", "space_group": "P-62m", "cell": {"a": 7.561, "c": 3.733}, "sites": [["Y", "3f", 0.397, 0, 0], ["Ag", "3g", 0.7735, 0, 0.5], ["Au", "2d", "1/3", "2/3", 0.5]]}}, "notes_on_the_results": {"notes": ["No lower state came from starting with parallel or opposed spins."]}, "run_times": {"relaxation_and_ground_state": ["The learned potential PET-MAD, first guess at the structure, which DFT may not use (8 atoms): 15 s on 4 vCPUs (AMD EPYC).", "Our DFT code, r²SCAN single point, 9 runs: from 9 s (8 atoms, 250 k-points, light settings) to 30 s (16 atoms, 5×5×5 k-mesh, spin-polarised, light settings) on 4 vCPUs (AMD EPYC), summing to 2.8 min.", "Our DFT code, r²SCAN single point, 3 runs (16 atoms, 180 k-points, spin-polarised, light settings): 24 to 30 s each on 16 vCPUs (AMD EPYC), summing to 82 s.", "Our DFT code, r²SCAN relaxation (8 atoms, 250 k-points, 4 steps): 12 s on 4 vCPUs (AMD EPYC).", "Our DFT code, r²SCAN relaxation (8 atoms, 637 k-points, 4 steps): 13 s on 16 vCPUs (AMD EPYC).", "Our DFT code, r²SCAN single point with band energies (8 atoms, 297 k-points, bands at 132 k-points): 33 s on 4 vCPUs (AMD EPYC).", "Our DFT code, r²SCAN single point with density of states (8 atoms, 128 k-points, 1,024-point k-mesh for the density of states): 22 s on 4 vCPUs (AMD EPYC).", "Our DFT code, r²SCAN+SOC single point with density of states (8 atoms, 128 k-points, 1,024-point k-mesh for the density of states): 23 s on 16 vCPUs (AMD EPYC).", "Together these used 48 vCPU-minutes."]}}